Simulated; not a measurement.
{"material": "amorphous Ni₅₀B₃₀Ta₂₀", "nominal_atomic_percent": {"B": 30.0, "Ni": 50.0, "Ta": 20.0}, "how_its_cells_were_made": "The learned potential PET-MAD-S 1.6 cooled 6 melts of about 100 atoms (starting temperature 3900 to 4200 K) at 110 to 120 K/ps, with its pressure corrected to DFT's, to 45% of their starting temperature, and then to 300 K in a few ps. VASP, in r²SCAN at one k-point, without spin, then relaxed each glass's atoms and volume at 0 K. So fast a quench leaves more disorder than a real glass has, and the composition may really crystallise or unmix.", "cell": "Number 2 of 6. One cell's values scatter about the glass's.", "atoms_in_the_cell": {"B": 30, "Ni": 50, "Ta": 20}, "structure": {"method": "A learned potential's quench, relaxed in r²SCAN by VASP.", "cubic_cell_side_angstrom": 10.192, "positions_angstrom": {"B": [[2.07, 9.91, 7.76], [1.34, 3.47, 2.14], [2.28, 3.95, 0.65], [8.87, 0.28, 3.51], [5.72, 4.9, 0.3], [8.07, 1.74, 3.04], [6.91, 5.91, 7.17], [6.45, 4.85, 4.31], [10.12, 4.65, 6.27], [6.78, 8.0, 3.97], [8.47, 1.3, 9.02], [9.34, 6.02, 0.88], [4.12, 9.87, 4.52], [2.51, 6.31, 4.27], [1.1, 2.54, 8.07], [6.44, 7.91, 2.33], [2.42, 1.66, 7.35], [10.02, 7.55, 7.49], [0.52, 0.35, 0.89], [5.03, 2.17, 8.81], [6.6, 7.94, 9.45], [6.83, 10.15, 6.07], [8.32, 2.81, 1.6], [3.54, 2.48, 4.93], [8.09, 8.75, 9.72], [2.68, 7.77, 2.8], [3.78, 4.98, 7.11], [0.19, 6.18, 2.26], [3.52, 9.07, 8.87], [7.12, 4.29, 7.74]], "Ni": [[6.75, 6.6, 5.35], [4.08, 1.26, 3.22], [2.76, 2.9, 9.09], [8.04, 4.45, 5.65], [1.65, 7.94, 8.58], [1.54, 3.23, 6.19], [5.72, 4.68, 2.37], [1.14, 5.75, 0.19], [5.55, 6.84, 0.83], [8.49, 0.52, 6.91], [4.13, 6.69, 5.92], [5.42, 3.1, 4.4], [3.8, 5.31, 0.66], [2.18, 5.95, 2.29], [2.85, 5.6, 8.75], [9.44, 7.11, 9.28], [9.34, 6.73, 5.66], [9.17, 4.61, 9.65], [4.43, 8.97, 2.61], [0.65, 1.02, 6.81], [1.8, 2.31, 3.86], [0.41, 0.08, 4.55], [2.84, 8.34, 4.7], [0.86, 4.5, 8.21], [9.77, 4.26, 1.82], [8.89, 5.55, 7.6], [5.04, 4.33, 8.64], [2.31, 1.88, 1.29], [8.31, 8.74, 2.67], [3.88, 0.72, 8.2], [5.6, 4.71, 6.26], [7.33, 1.77, 5.1], [7.85, 7.27, 0.86], [3.98, 2.88, 6.86], [7.61, 4.8, 1.13], [6.39, 2.49, 7.19], [6.3, 2.26, 2.09], [6.96, 5.86, 9.17], [2.14, 10.1, 9.94], [10.12, 1.74, 2.47], [5.55, 8.7, 5.42], [8.28, 8.96, 5.04], [3.3, 4.56, 5.12], [0.82, 8.81, 6.38], [3.56, 8.87, 6.85], [6.27, 9.18, 0.81], [7.9, 3.72, 3.42], [2.65, 0.65, 5.48], [5.08, 0.92, 5.76], [4.58, 3.1, 0.52]], "Ta": [[7.05, 2.9, 9.77], [3.15, 7.76, 0.53], [6.38, 0.13, 3.47], [2.04, 10.01, 2.64], [0.66, 4.84, 4.13], [0.24, 8.25, 1.14], [8.31, 0.49, 0.97], [9.93, 9.76, 8.79], [8.2, 6.24, 3.26], [1.69, 6.28, 6.52], [9.63, 2.35, 4.9], [4.58, 0.68, 0.59], [0.49, 7.77, 3.91], [7.74, 8.06, 7.4], [4.8, 6.6, 3.49], [4.79, 7.14, 8.27], [6.48, 0.16, 8.56], [0.14, 2.47, 10.17], [9.06, 2.9, 7.58], [3.54, 3.73, 2.75]]}}, "density": {"method": "The volume that VASP's r²SCAN gave after the learned potential's quench.", "known_error": "Against 31 measured amorphous metals it was 3% high on average, and its root-mean-square error in a change was 9%.", "g_per_cm3": 10.8}, "resistivity": {"method": "Calculated by the Kubo–Greenwood formula, in r²SCAN without spin, by our plane-wave PAW DFT code, at 500 eV on a shifted 3×3×3 mesh. The formula's delta function is broadened to a half-width of 0.1 eV at 1/e of its height. The conductivity is averaged over the axes. The structure is VASP's relaxed one, with no thermal motion, so the temperature enters only by the Fermi function. Spin–orbit coupling, localisation beyond the cell, and a real sample's impurities, voids and surfaces are left out.", "known_error": "It narrowly missed our bar on 93 measured amorphous metals with under 40% of Mn, Fe and Co. It was about 10% low on average, and the root-mean-square error of the logarithm was 26% (32% among films), against 53% for one constant. By a split made afterwards, the 71 that are based on transition metals give 21% against 28%, with 83% of clearly different pairs in the right order, where our bar is 85%. All ten that measure over 300 µΩ cm came out at 0.4 to 0.7 of that. Only one of the 93 held nitrogen, and none was a boride or phosphide of an early transition metal.", "cautions": ["Some of these results are doubtful; see the notes after them."], "at_300_k_microohm_cm": 202.0, "at_other_broadenings_microohm_cm": {"0.05 eV": 227.0, "0.2 eV": 189.0, "0.4 eV": 176.0}, "notes_on_the_results": {"cautions": ["In this cell, the program found no broadening at which the conductivity is level at 300 K.", "The ten checked alloys that were calculated at over 200 µΩ cm came out at 0.5 to 1.4 of their measured values, and mostly too low."]}}, "density_of_states": {"method": "Our sums over the same levels, in r²SCAN without spin, by our plane-wave PAW DFT code, each broadened by exp(−x²/s²) with s = 0.15 eV, and counting both spins.", "known_error": "It wasn't checked against measurements. A measured Sommerfeld coefficient is larger than the bare one, by the electrons' coupling to vibrations and spins.", "at_the_fermi_level_per_ev_and_atom": 0.53}, "run_times": ["r²SCAN ground state and Kubo–Greenwood sums in our DFT code (100 atoms): 168 s on 16 vCPUs (AMD EPYC)."]}